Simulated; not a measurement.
{"formula": "Ti3Rh2In3", "space_group": "P-62m", "property": "relaxed structure and formation energy", "method": {"name": "r²SCAN", "program": "dft", "known_error": "On alloys and other crystals with few anions or none in our tests, it missed measured formation enthalpies by 0.05 eV per atom and volumes by 1.5% on average."}, "notes": ["A learned potential took the relaxation's first steps, and DFT finished it. No distortion of lower symmetry was looked for, except any that an order of spins or orbitals brings, so the crystal may be unstable against one.", "The hull is built from a list of measured and predicted phases of these elements, in the same method. Most of those were relaxed by a learned potential and then loosely by DFT, which in a few left the potential's cell as it was.", "In our tests the cohesive energies of 22 transition metals missed by 0.4 eV per atom on average, and a compound carries its elements' errors in proportion.", "The states at the Fermi level are averaged over about 0.1 eV.", "The formation energy is relative to ω-Ti (lower in r²SCAN than its usual form), fcc Rh and tetragonal In.", "Our list of phases has no other structure of this formula, so none was compared."], "values": {"formation_energy_eV_per_atom": -0.555, "energy_above_hull_meV_per_atom": 0, "cohesive_energy_eV_per_atom": 4.57, "band_gap_eV": 0.0, "states_at_fermi_level_per_eV_per_atom": 0.41, "unenhanced_sommerfeld_coefficient_mJ_per_K2_per_mol_of_atoms": 0.95, "density_g_per_cm3": 8.18, "volume_Å3_per_atom": 17.6, "magnetic_order": "none", "dimensions_of_bonding": 3, "is_polar": false, "nearest_neighbours_Å": {"Ti–Rh": 2.67, "Rh–In": 2.84}, "neighbours": {"Ti": "4 Rh at 2.67 Å, 6 In (2 at 2.94 and 4 at 3.06 Å) and 2 Ti at 3.07 Å", "Rh": "6 Ti at 2.67 Å, 3 In at 2.84 Å and 2 Rh at 3.07 Å", "In": "2 Rh at 2.84 Å, 6 Ti (2 at 2.94 and 4 at 3.06 Å) and 4 In (2 at 2.98 and 2 at 3.07 Å)"}, "lowest_mixture_of_other_formulas": [{"formula": "Ti5Rh2In4", "space_group": "Pbam", "share_of_atoms": 0.529, "formation_energy_eV_per_atom": -0.49, "structure_is_by_analogy": true}, {"formula": "Ti2Rh3In2", "space_group": "R-3m", "share_of_atoms": 0.359, "formation_energy_eV_per_atom": -0.731, "structure_is_from": "Alexandria"}, {"formula": "Ti2In5", "space_group": "P4/mbm", "share_of_atoms": 0.112, "formation_energy_eV_per_atom": -0.251, "structure_is_from": "the Materials Project"}], "energy_above_that_mixture_meV_per_atom": -5}, "structure": {"cell": {"a": 7.277, "c": 3.07}, "sites": [["Ti", "3f", 0.4189, 0, 0], ["Rh", "2d", "1/3", "2/3", 0.5], ["In", "3g", 0.7634, 0, 0.5]], "relaxed_in": "r²SCAN", "before_relaxation": {"source": "a calculated one from the Materials Project", "space_group": "P-62m", "cell": {"a": 7.281, "c": 3.074}, "sites": [["Ti", "3f", 0.4189, 0, 0], ["Rh", "2d", "1/3", "2/3", 0.5], ["In", "3g", 0.7633, 0, 0.5]]}}, "notes_on_the_results": {"notes": ["The relaxed crystal is itself among the listed phases, one from the Materials Project, and the Materials Project or the COD lists a sample in its space group.", "No lower state came from starting with parallel or opposed spins."]}, "run_times": {"relaxation_and_ground_state": ["r²SCAN single point, 9 runs: from 5 s (8 atoms, 300 k-points, light settings) to 85 s (8 atoms, 300 k-points, spin-polarised, light settings) on 4 vCPUs (AMD EPYC), summing to 4.8 min.", "r²SCAN single point, 3 runs (16 atoms, 216 k-points, spin-polarised, light settings): 91 s to 2.6 min each on 16 vCPUs (Intel Xeon), summing to 6.2 min.", "r²SCAN relaxation (8 atoms, 300 k-points, 5 steps): 31 s on 4 vCPUs (AMD EPYC).", "r²SCAN single point with band energies (8 atoms, 468 k-points, bands at 152 k-points): 24 s on 4 vCPUs (AMD EPYC).", "Together these used 2.0 vCPU-hours."]}}